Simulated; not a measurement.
{"property": "capture of carriers at a defect's level", "host": "β-Si₃N₄", "formula": "Si3N4", "space_group": "P6_3/m", "defect": "O on a site of N next to an interstitial O", "symbol": "O_N–O_i", "level": "(-2/-3)", "lies_on": "site 2 of N's 2 kinds (3 Si at a mean 1.74 Å in the crystal)", "series": ["Capture at the levels of O_N–O_i in β-Si₃N₄", "Capture at the (-2/-3) level of O_N in β-Si₃N₄, alone and with a neighbouring defect", "Capture at the (-2/-3) level of O_i in β-Si₃N₄, alone and with a neighbouring defect"], "method": "Every value is calculated by DFT, and not measured, in our plane-wave PAW DFT code. Each is under its method's name: the screened hybrid HSE06; DD-r²SCAN, which is r²SCAN with a share of 1/ε∞ = 0.248 of unscreened exact exchange; the middle-range hybrid HISS; or plain r²SCAN, whose gap is too narrow. The cell has 168 sites, on r²SCAN's lattice, with one mean-value k-point and smooth cutoffs centred on 510 eV (HSE06 and HISS) and 540 eV (DD-r²SCAN and r²SCAN). Each charge's start came from a search of many sites, shapes and spins in r²SCAN and HSE06, on an earlier build. HSE06 relaxed those starts. To find two states that a downhill path joins, one charge's structure is then given the other charge and relaxed. Each method relaxed both states at those spins, and followed each along the line through the minima, with closed shells kept unpolarised. Lower electronic states were searched for at both minima's structures, and not at the other points. The points take a looser SCF tolerance than the default, which moved a test's energy by under 0.2 meV. Where the carrier leaves its orbital on the defect, the difference of the two curves is extended as a straight line. Levels have Kumagai and Oba's correction (Phys. Rev. B 89, 195205), and count from that method's own band edges. The ions beyond the cell are added, as a second vibration that a point charge displaces, to the relaxation energies, Huang–Rhys factors, light, barriers and cross-sections. Cross-sections follow Alkauskas, Yan and Van de Walle (Phys. Rev. B 90, 075202), on each method's anharmonic curves. All take HSE06's electron–phonon coupling with the bands within 26 meV of the edge, uncorrected for the cell's charge, and a point charge's Sommerfeld factor at HSE06's harmonic mean mass. That analysis is by our own code. There is no spin–orbit coupling, dispersion term, vibrational entropy or narrowing of the gap by vibrations.", "lab_check": {"result": "This kind missed most of the marks that were set before it was compared with measurements. Only its levels passed. The figures are HSE06's, mostly for Si, Ge and GaN, and no gate oxide or silicon nitride was checked.", "levels": "Passed in HSE06 and DD-r²SCAN, and missed in the other two. 55 of 57 were found, and missed by 0.13 eV on average (10% of the gap), and by up to 0.67. DD-r²SCAN's missed by 0.13, HISS's by 0.18 and r²SCAN's by 0.28. Differences within a host missed by 0.14 eV, which is 90% of their mean size, though those over 0.2 eV had the right sign in 93% of pairs. The only three in oxides (Ga₂O₃ and ZnO) were all about 0.4 eV too shallow (34 to 71% of their depth). HSE06's gaps of GaN and AlN are 8% too narrow, and the other hybrids' 5 to 16% too wide. Oxides' gaps may be further off.", "relaxation_energies": "Missed. 20 were too large by 0.17 eV on average (53% of the measured mean), as an offset and not a factor, and the other hybrids' were larger still. In GaN about 0.07 eV of that comes from how the measured ones are defined. Changes within a host were good to 28%, and those over 0.1 eV had the right sign in 96% of pairs. Ten phonon energies were 37% too low, largely as they leave out the ions beyond the cell.", "light": "Missed. All 16 energies were too low, by 0.45 eV on average (17%; DD-r²SCAN's missed by 12% and HISS's by 11%) and by up to 1.3 in ZnO, though changes over 0.2 eV within a host all had the right sign. Ten widths in GaN were within 11% on average, but their order was unreliable.", "cross_sections": "Missed badly. 30 of 44 got a value. The 16 that release under three times their relaxation energy were off by a median factor of 10, and by up to 10⁵. The other 14 were off by a median factor of about 6,000, and by up to 10¹⁰ or more, nearly all too low, as were all 7 at attractive centres.", "barriers": "Missed. The cross-sections' own had a value for only 11, which missed by 0.02 eV on average, or as much as their size. Of the 16 classical barriers on the curves, 8 were under 0.1 eV, and the rest were 0.12 to 2.3 eV. So a high barrier or a small cross-section here doesn't show that the real capture is slow."}, "known_error": "A random sample, of 69 levels of 25 defects, was repeated in HSE06 in a cell about twice as large, at one k-point. In gaps over 2 eV the levels moved by 0.3% of the gap on average, the relaxation energies by 1.5% of their mean and the barriers by 5% of theirs. In narrower gaps those were 1.3%, 7% and 27%, the last mostly in a few cases. Cross-sections typically moved under twofold, but at worst by over 10⁵ (in Ge). By the later, fuller set of those repeats, about one in nine distances between the minima, and one in seven Huang–Rhys factors, moved by 10% or more. Searching 26 crossings in all coordinates changed their barriers by about 20% of their mean, and lowered 5 by over 0.1 eV. In a small cell, VASP's HSE06 repeated 172 sums of the two relaxation energies to 0.3% of their mean in the wider gaps, and to 0.5% in the narrower. In one more it ended in another electronic state, and was 55% higher. A barrier that rests on an extended curve is rough. Searching 61 defects again, with three times the random moves, found a lower state at 7 of their 183 stable charges (4%).", "definitions": "Q is the mass-weighted distance along the straight line from the higher charge's minimum (x = 0) to the lower's (x = 1). A charge's relaxation energy is its energy at the other's structure above its own minimum. Its phonon energy is from the cell's curvature along Q about that minimum, and its Huang–Rhys factor counts the phonons in its relaxation. A barrier on the curves is the least classical energy at which the two states meet, with the carrier at its band's edge. Tunnelling or a crossing off the line can make a real activation energy far lower, and a repulsive centre's field adds to it. Marcus's is (released − λ)²/4λ, for the mean relaxation energy λ, where the two are within twofold. A capture is inverted if it releases more than the final charge's relaxation energy. Light's energies are vertical ones, between the level and that band's edge. They're given where they lie in the gap and both charges keep the carrier on the defect, and don't show that it glows. A width is at half height, for a Gaussian. It takes one vibration along the line for all those in the cell, and so is narrower than they would give wherever soft and stiff ones both take part. A cross-section is for direct capture by many phonons alone, into one final structure, and is the coefficient over √(3kT/m), with the density-of-states mass. It leaves out capture through excited or hydrogen-like states, other vibrations, Auger capture and light, so a real one can be far larger. The carrier is taken to be in its band, though many oxides trap holes by themselves. A host's atom between the sites, with an empty site beside it, has sometimes just swung aside by about 1 Å, with its bonds whole. A small v is a vacancy.", "notes_with_values_in_HSE06_unless_they_name_another_method": ["Some of these results are doubtful; see the notes after them."], "band_gap_eV": {"HSE06": 5.77, "DD-r²SCAN": 6.95, "HISS": 6.62, "r²SCAN": 4.99}, "level_above_valence_band_eV": {"HSE06": 4.63, "DD-r²SCAN": 5.35, "HISS": 5.27, "r²SCAN": 4.1}, "distance_between_the_minima_u½Å": {"HSE06": 5.4, "DD-r²SCAN": 5.74, "HISS": 5.77, "r²SCAN": 5.32}, "longest_move_of_an_atom_Å": {"HSE06": 1.0, "DD-r²SCAN": 1.07, "HISS": 1.07, "r²SCAN": 0.98}, "part_of_each_relaxation_energy_from_ions_beyond_the_cell_eV": 0.21, "states": [{"charge": -2, "net_spin_μB": 1, "structure_in_HSE06": "One O lies between the sites, with 2 Si at 1.70 to 1.73 Å. One O lies between the sites, with 3 Si at 1.70 to 2.16 Å. A 3-fold site of N is empty, 1.30 Å from the O and 1.07 Å from the O. Those two atoms are 2.27 Å apart.", "relaxation_energy_eV": {"HSE06": 1.8, "DD-r²SCAN": 1.99, "HISS": 2.06, "r²SCAN": 1.76}, "phonon_energy_meV": {"HSE06": 48, "DD-r²SCAN": 51, "HISS": 52, "r²SCAN": 48}, "Huang_Rhys_factor": {"HSE06": 35.0, "DD-r²SCAN": 36.0, "HISS": 37.0, "r²SCAN": 34.0}}, {"charge": -3, "net_spin_μB": 0, "structure_in_HSE06": "One O lies between the sites, with 2 Si at 1.72 to 1.75 Å. One O lies between the sites, with 3 Si at 1.71 to 1.82 Å and 1 N at 2.18 Å. A 3-fold site of N is empty, 1.42 Å from the O and 1.16 Å from the O. Those two atoms are 2.26 Å apart. Of the host's other atoms, these have drawn together: Si–Si from 2.91 to 2.35 Å.", "relaxation_energy_eV": {"HSE06": 1.73, "DD-r²SCAN": 1.9, "HISS": 1.97, "r²SCAN": 1.64}, "phonon_energy_meV": {"HSE06": 41, "DD-r²SCAN": 44, "HISS": 44, "r²SCAN": 41}, "Huang_Rhys_factor": {"HSE06": 39.0, "DD-r²SCAN": 40.0, "HISS": 41.0, "r²SCAN": 37.0}}], "electron_capture": {"reaction": "O_N–O_i(-2) + e⁻ → O_N–O_i(-3)", "centre": "repulsive", "energy_released_eV": {"HSE06": 1.14, "DD-r²SCAN": 1.6, "HISS": 1.35, "r²SCAN": 0.89}, "barrier_on_the_curves_eV": {"DD-r²SCAN": 0.08}, "Marcus's_barrier_eV": {"HSE06": 0.06, "DD-r²SCAN": 0.02, "HISS": 0.05, "r²SCAN": 0.1}, "absorbed_light_that_frees_the_carrier_eV": {"HSE06": 2.94, "DD-r²SCAN": 3.59, "HISS": 3.41, "r²SCAN": 2.65}, "doubts_on_the_cross_section": "With the coupling at O_N–O_i(-2) instead, HSE06 gives 1.3e-24 cm². A point charge overstates the repulsion of so heavy or weakly screened a carrier.", "direct_multiphonon_cross_section_at_300_K_cm²": {"HSE06": 4.7e-23, "DD-r²SCAN": 1.4e-19, "HISS": 6.4e-24, "r²SCAN": "under 1e-24"}, "its_range_among_the_hybrids_in_decades": 4.3, "in_HSE06": {"coupling_eV_per_u½Å": 0.024, "coupling_taken_at": "O_N–O_i(-3)", "Sommerfeld_factor_at_300_K": 1.1e-05, "coefficient_at_300_K_cm³_per_s": 6.4e-16, "cross_section_cm²": {"150 K": "under 1e-24", "450 K": 3.8e-21}, "its_activation_energy_near_300_K_eV": 0.32}}, "hole_capture": {"reaction": "O_N–O_i(-3) + h⁺ → O_N–O_i(-2)", "centre": "attractive", "energy_released_eV": {"HSE06": 4.63, "DD-r²SCAN": 5.35, "HISS": 5.27, "r²SCAN": 4.1}, "barrier_on_the_curves_eV": {"HSE06": "over 2.5", "DD-r²SCAN": "over 2.5", "HISS": "over 2.5", "r²SCAN": "not found, as too few points count"}, "Marcus's_barrier_eV": {"HSE06": 1.16, "DD-r²SCAN": 1.49, "HISS": 1.32, "r²SCAN": 0.85}, "emitted_light_eV": {"HSE06": 2.83, "DD-r²SCAN": 3.36, "HISS": 3.22, "r²SCAN": 2.34}, "its_width_at_0_K_eV": {"HSE06": 0.51, "DD-r²SCAN": 0.51, "HISS": 0.52, "r²SCAN": 0.5}, "doubts_on_the_cross_section": "An attractive centre often captures much faster through its hydrogen-like states.", "direct_multiphonon_cross_section_at_300_K_cm²": {"HSE06": "under 1e-24", "DD-r²SCAN": "under 1e-24", "HISS": "under 1e-24"}, "in_HSE06": {"coupling_eV_per_u½Å": 0.012, "coupling_taken_at": "O_N–O_i(-2)", "Sommerfeld_factor_at_300_K": 62.0}}, "agreement_between_methods": {"the_level_lies": {"in the gap's upper half": "HSE06, DD-r²SCAN, HISS and r²SCAN"}, "the_lower_barrier_on_the_curves_is": {"the electron's": "HSE06, DD-r²SCAN and HISS"}, "the_electron's_capture_is": {"not inverted": "HSE06, DD-r²SCAN, HISS and r²SCAN"}, "the_hole's_capture_is": {"inverted": "HSE06, DD-r²SCAN, HISS and r²SCAN"}, "range_of_λ_among_the_hybrids_as_percent_of_its_mean": 13}, "atoms_in_HSE06": {"orbital_that_takes_the_carrier": "By Löwdin's projections at x = 0.44 and one k-point, which can make like atoms differ, it has 33% on Si3 (mostly p), 18% on Si1 (mostly p), 10% on O2 (mostly p) and 10% on O1 (mostly p), and 3% on the half of the atoms that is furthest from the defect.", "bonds_and_near_distances_that_change_most_Å_from_-2_to_-3": ["Si3–O2 1.697 → 2.591", "Si1–O2 2.484 → 1.776", "Si4–O2 2.163 → 1.818", "Si3–Si1 2.625 → 2.348", "Si1–N2 1.830 → 2.010", "Si1–N1 1.730 → 1.837"], "columns": "atom | place at x = 0, in Å from the defect's middle | move to x = 1, in Å | moments at x = 0 and 1, in μB | Bader charges likewise", "nearest_atoms": ["O1 | 1.05 -0.04 -0.55 | 0.14 -0.12 0.10 | 0.10 0.00 | -1.65 -1.65", "O2 | -0.94 -0.17 0.56 | -0.14 -0.13 -0.98 | 0.08 0.00 | -1.68 -1.71", "Si1 | 0.08 1.13 -1.31 | -0.08 -0.13 0.29 | 0.23 0.00 | 2.81 3.07", "Si2 | 0.11 -1.41 -0.04 | 0.02 -0.07 -0.10 | 0.01 0.00 | 3.23 3.22", "Si3 | -0.21 1.18 1.30 | 0.10 0.21 0.00 | 0.24 0.00 | 2.84 1.81", "Si4 | -2.80 -1.14 0.04 | 0.14 0.03 -0.12 | 0.00 0.00 | 3.18 3.19", "N1 | 1.30 2.34 -1.50 | -0.04 -0.06 0.08 | 0.03 0.00 | -2.41 -2.38", "N2 | -0.08 0.20 -2.88 | 0.02 -0.01 0.03 | 0.00 0.00 | -2.37 -2.34", "N3 | -1.59 2.22 1.49 | 0.00 0.09 0.09 | 0.03 0.00 | -2.39 -2.41", "N4 | -2.94 -0.22 -1.45 | -0.25 0.00 -0.08 | 0.00 0.00 | -2.39 -2.38"]}, "curves_in_HSE06": {"columns": "x | Q in u½Å | the cell's energy in eV above its own minimum, of O_N–O_i(-2) | of O_N–O_i(-3). Brackets mark a point that the curve leaves out, as one charge's electrons are changing their state there or before it, and a dash one that wasn't obtained.", "points": ["-0.43 | -2.33 | 2.631 | 4.668", "-0.34 | -1.82 | 1.434 | 3.382", "-0.24 | -1.29 | 0.631 | 2.475", "-0.16 | -0.86 | 0.252 | 2.002", "0.00 | 0.00 | 0.000 | 1.528", "0.11 | 0.60 | 0.076 | 1.414", "0.22 | 1.20 | 0.244 | 1.348", "0.33 | 1.80 | 0.433 | 1.245", "0.44 | 2.40 | 0.606 | 1.065", "0.56 | 3.00 | 0.755 | 0.811", "0.67 | 3.60 | 0.896 | 0.524", "0.78 | 4.20 | 1.060 | 0.259", "0.89 | 4.80 | 1.283 | 0.070", "1.00 | 5.40 | 1.596 | 0.000", "1.16 | 6.26 | 2.254 | 0.164", "1.30 | 7.03 | 3.085 | 0.613", "1.45 | 7.84 | 4.224 | 1.410", "1.60 | 8.66 | 5.716 | 2.615"]}, "host_crystal": {"primitive_cell_Å": ["0.0000 0.0000 -2.9061", "3.8027 -6.5865 0.0000", "-7.6055 0.0000 0.0000"], "supercell_matrix": [[0, 2, 1], [0, 1, -1], [-4, -1, 0]], "nearest_image_Å": 13.2, "means_over_directions_in_r²SCAN": {"optical_permittivity": 4.02, "static_permittivity": 7.75, "mean_longitudinal_optical_phonon_meV": 130}, "masses_of_one_band_and_valley_in_HSE06": {"electron": {"density_of_states": 0.71, "harmonic_mean": 0.47}, "hole": {"density_of_states": 1.0, "harmonic_mean": 0.96}}}, "notes_on_the_results": {"notes_with_values_in_HSE06_unless_they_name_another_method": ["O_N–O_i(-2) is never the lowest charge (a negative U), by at least 0.88 eV: -1 and -3 are equal at 5.53 eV from the valence band's edge, though their lowest states and its own aren't all on one kind of site.", "In HSE06 the bound on the hole's barrier holds only on this straight line. Two parabolas with the mean relaxation energy would cross at under half that height, so a bent path may be far lower.", "In HSE06, DD-r²SCAN, HISS and r²SCAN an atom moves by over 0.6 Å, so one straight vibration describes the change only roughly."]}, "run_times": ["HSE06 relaxation and search for lower electronic states in our DFT code, 3 runs (169 atoms): 17 to 25 s each on one H100.", "HSE06 in our DFT code: both charges' relaxations, the points of both curves, and the searches for lower electronic states (169 atoms): 228 s on one H100.", "HSE06 relaxation of the perfect supercell, and band edges in the primitive cell, in our DFT code (168 atoms): 12 s on one H200.", "HSE06 electron–phonon couplings with the band edges in our DFT code (169 atoms): 117 s on one H100.", "DD-r²SCAN in our DFT code: both charges' relaxations, the points of both curves, and the searches for lower electronic states (169 atoms): 213 s on one H100.", "DD-r²SCAN relaxation of the perfect supercell, and band edges in the primitive cell, in our DFT code (168 atoms): 16 s on one H200.", "HISS in our DFT code: both charges' relaxations, the points of both curves, and the searches for lower electronic states (169 atoms): 210 s on one H100.", "HISS relaxation of the perfect supercell, and band edges in the primitive cell, in our DFT code (168 atoms): 27 s on one H200.", "r²SCAN in our DFT code: both charges' relaxations, the points of both curves, and the searches for lower electronic states (169 atoms): 850 s on 32 vCPUs (AMD EPYC 9755).", "r²SCAN relaxation of the perfect supercell, and band edges in the primitive cell, in our DFT code (168 atoms): 9 s on 32 vCPUs (AMD EPYC)."]}